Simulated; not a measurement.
{"formula": "Sr(NH3)2I2", "space_group": "C2/m", "property": "spin–orbit splittings at the band edges", "method": {"name": "r²SCAN with spin–orbit coupling", "program": "dft", "known_error": "In our tests on 11 semiconductors with no atom heavier than tellurium, r²SCAN's split-off energies were typically 5% under the measured ones (in Carrier and Wei, arXiv:cond-mat/0403409), while its gaps are usually too narrow, and its spin splittings have had only one test against measurement (Sakano et al., arXiv:1205.3005)."}, "notes": ["The bands, and so the gap, were made self-consistent with spin–orbit coupling, with no atom moved.", "The crystal has an inversion, which with time reversal keeps every level twofold, so no band's spins are split.", "The remaining notes are on the crystal's structure and ground state.", "The gap in r²SCAN+rVV10 is typically 20 to 30% too narrow, by our tests.", "With spin–orbit coupling a gap in r²SCAN+rVV10 is usually too narrow, so it needn't be nearer the real one than the gap without."], "caution": "Some of these results are doubtful; see the notes after them.", "structure": {"cell": {"a": 14.321, "b": 4.794, "c": 6.371, "beta": 99.62}, "sites": [["Sr", "2a", 0, 0, 0], ["N", "4i", 0.1324, 0, 0.3408], ["H", "4i", 0.1973, 0, 0.295], ["H", "8j", 0.1312, 0.1685, 0.4378], ["I", "4i", 0.3813, 0, 0.188]], "relaxed_in": "r²SCAN+rVV10", "starting_structure": "a guess, made by putting other elements into another crystal's structure, and relaxing or resizing it with learned potentials"}, "values": {"r²SCAN_gap_without_the_coupling_eV": 4.41, "r²SCAN_gap_with_the_coupling_eV": 4.21, "valence_top_at": "Γ", "conduction_bottom_at": "Γ", "valence_spin_splitting_meV": 0, "valence_spin_splitting_coefficient_α_eV_Å": 0, "conduction_spin_splitting_meV": 0, "conduction_spin_splitting_coefficient_α_eV_Å": 0}, "ground_state": {"method": "r²SCAN+rVV10", "program": "dft", "energy_above_hull_meV_per_atom": 0, "magnetic_order": "none"}, "notes_on_the_results": {"notes": ["Without the coupling, the valence edge at Γ has three levels within 422 meV. With it, the second pair of levels there lies 265 meV lower than the first, and the third 692 meV lower. The closest fit to one threefold level has a split-off energy of 481 meV. That doesn't count as a value, since levels so far apart may be unrelated, and fit by chance.", "Without the coupling, the conduction edge isn't a threefold level that lies clear of the other bands, so it gets no split-off energy."]}, "run_times": {"this_property": ["r²SCAN single point, 2 runs (11 atoms): 12 s (50 k-points) and 28 s (192 k-points) on 4 vCPUs (Intel Xeon).", "r²SCAN single point with band energies (11 atoms, 50 k-points, bands at 97 k-points): 7 s on 16 vCPUs (Intel Xeon).", "r²SCAN single point with band energies (11 atoms, 50 k-points, bands at 5 k-points): 8 s on 4 vCPUs (Intel Xeon).", "r²SCAN+SOC single point with band energies (11 atoms, 50 k-points, with a search for the band edges over many further k-points): 18 s on 16 vCPUs (Intel Xeon).", "Together these used 9.9 vCPU-minutes."]}}